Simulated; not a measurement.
{"formula": "Zr2Pt9Sn", "space_group": "P4/mmm", "property": "plasma frequency and Fermi velocity", "method": {"name": "r²SCAN", "program": "The DFT code and BoltzTraP2 26.3.1", "known_error": "In our tests on 28 metals, its plasma frequencies missed the measured ones by 13% in the median and were mostly too high, most of all in the magnets Fe and FeSn, at 1.7 and 2.6 times the measured."}, "notes": ["BoltzTraP2 interpolated the bands from 676 irreducible k-points. The sums over the Fermi surface are at 300 K, without spin–orbit coupling. The plasma frequency is Drude's, unscreened. All electrons are taken to have one mean free path λ, which isn't calculated. Correlations that make electrons heavier are left out."], "values": {"plasma_frequency_eV": 1.64, "rms_fermi_velocity_1e5_m_per_s": 2.87, "resistivity_times_mean_free_path_1e-16_ohm_m2": 59.7, "lowest_plasma_frequency_eV": 1.36, "highest_plasma_frequency_eV": 1.77, "resistivity_times_mean_free_path_along_best_axis_1e-16_ohm_m2": 51.8, "resistivity_times_mean_free_path_along_worst_axis_1e-16_ohm_m2": 85.9}, "structure": {"cell": {"a": 4.022, "c": 12.085}, "sites": [["Zr", "2g", 0, 0, 0.3335], ["Pt", "1c", 0.5, 0.5, 0], ["Pt", "2e", 0, 0.5, 0.5], ["Pt", "2h", 0.5, 0.5, 0.334], ["Pt", "4i", 0, 0.5, 0.1702], ["Sn", "1a", 0, 0, 0]], "relaxed_in": "r²SCAN", "starting_structure": "a calculated one from the Alexandria database"}, "ground_state": {"method": "r²SCAN", "program": "dft", "energy_above_hull_meV_per_atom": 0, "magnetic_order": "none"}, "notes_on_the_results": {"notes": ["The plasma frequency is 1.77 eV in the ab plane and 1.36 along c, with a root mean square of 1.64. On their own k-mesh, these sums have 0.20 states per eV and atom at the Fermi level.", "The resistivity times λ is 51.8 × 10⁻¹⁶ Ω m² in the ab plane and 85.9 along c, with a harmonic mean of 59.7."]}, "run_times": {"this_property": ["r²SCAN single point with band energies (12 atoms, 256 k-points, bands at 50 k-points): 23 s on 4 vCPUs (AMD EPYC).", "r²SCAN single point with band energies, 6 runs (12 atoms, 256 k-points): from 10 s (bands at 115 k-points) to 29 s (bands at 676 k-points) on 16 vCPUs (AMD EPYC), summing to 2.0 min.", "BoltzTraP2, band interpolation and Boltzmann transport, 4 runs (12 atoms, 8 bands): from 2 s (50 irreducible k-points) to 5 s (676 irreducible k-points) on 4 vCPUs (AMD EPYC), summing to 12 s.", "Together these used 35 vCPU-minutes."]}}